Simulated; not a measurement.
{"formula": "AgZnRhF6", "space_group": "P-31c", "property": "Bader charges", "method": {"name": "r²SCAN, with Bader's analysis of the density", "program": "our DFT code", "known_error": "In our tests on over 100 crystals, our DFT code's and VASP's mean charges of an element differed by 0.01 e in the median, and by about 0.3 e at most, in perchlorates, where our DFT code's match a calculation with all the electrons."}, "notes": ["A Bader charge is not an oxidation state: in a salt it's usually smaller, and in an alloy it also counts how the atoms share the space.", "Our own script averages the atoms' charges, and gives any maximum of the density on a bond between two like atoms of a non-metal or metalloid to those atoms.", "The remaining notes are on the crystal's structure and ground state.", "r²SCAN puts Cu's and Ag's filled d levels too high, so such a compound's gap is typically 1 to 2 eV too narrow, and can close."], "values": {"mean_charges_e": {"Ag": 0.87, "Zn": 1.51, "Rh": 1.65, "F": -0.67}, "mean_basin_volumes_Å3": {"Ag": 20.0, "Zn": 8.8, "Rh": 12.2, "F": 14.1}}, "structure": {"cell": {"a": 5.325, "c": 10.291}, "sites": [["Ag", "2b", 0, 0, 0], ["Zn", "2c", "1/3", "2/3", 0.25], ["Rh", "2d", "2/3", "1/3", 0.25], ["F", "12i", 0.0075, 0.363, 0.6463]], "relaxed_in": "r²SCAN", "starting_structure": "a calculated one from the Alexandria database"}, "ground_state": {"method": "r²SCAN", "program": "our DFT code", "energy_above_hull_meV_per_atom": 19, "magnetic_order": "none"}, "run_times": {"this_property": ["Our DFT code, r²SCAN single point with Bader charges (18 atoms, 196 k-points): 21 s on 4 vCPUs (AMD EPYC)."]}}